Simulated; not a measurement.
{"material": "amorphous SiO₂/largely crystalline HfO₂ with an oxide layer of 75% Ho and 25% Ba", "family": "dipole layers between amorphous silica and largely crystalline hafnia", "design": {"dopant": "Ba", "codopant": "Ho", "share": 75}, "added_cations_1e14_per_cm2": {"Ba": 1.81, "Ho": 5.44}, "method": "Learned potentials made this structure. NEP89 quenched the two films, and PET-MAD relaxed them, and then, with every mass set to 25 u, melted the middle of the stack at 5000 K, held it at 3200 K for 4.5 ps, cooled it to 1400 K in 9 ps and then to 100 K, and relaxed it. r²SCAN in our DFT code at 500 eV (PAW, Γ point, dipole correction) then relaxed it for up to 12 steps, towards 0.12 eV/Å. Atoms tagged 0 stayed where the potentials put them, and those tagged 2 moved as one body. The undoped stacks' and crystalline oxides' values were calculated beforehand in our DFT code, with the same PAW files. A threshold shift is the vacuum step of a blank, which is the same stack with a layer of HfO₂, less this stack's. The learned potential is poor for open 4f shells, so it melted Y in place of Ho, and only the DFT relaxation tells the two apart. There Ho is trivalent, with its 4f electrons held in the core, so their levels are left out of the gap.", "check_against_measurements": "This method missed its check: for six elements, differences between mean shifts were 0.32 V off, where 0.25 was allowed and predicting no change gives 0.44. That supports a large change's direction, and not its size. The other quantities are unchecked. No measured shift was compared for Ba. No measured shift was compared for Ho.", "limits": "There is no silicon channel, gate metal or fixed charge, and the layer was put at the interface by hand. The potentials have no explicit long-range electrostatics. PET-MAD's energies favour large dipoles more than r²SCAN's do, so it probably exaggerates differences between layers. The slab's free faces can set its gap. The melt's height is fixed by an assumed volume for each oxide, which the added thickness mostly repeats.", "note": "This is one small glass. Its step scatters from glass to glass by 0.6 to 1.2 V, depending on the layer, so only the mean of many is a prediction. A state's shares are as our DFT code divides it among the atoms, and another division would give other shares.", "caution": "Some of these results are doubtful; see the notes after them.", "zero_of_the_shifts": "The blank only adds HfO₂ to HfO₂, which should shift nothing, yet its vacuum step lies 0.26 ± 0.05 V from that of the stack with no layer, for an unknown cause. So the zero of these shifts is unsure by about that much, and those from the blank were mostly more negative than the measured ones.", "threshold_shift_of_all_cells_V": {"mean": -0.553, "standard_error": 0.078, "cells": 128, "mean_from_the_stack_with_no_layer": -0.289}, "r2SCAN": {"vacuum_step_hafnia_less_silica_eV": -1.222, "slab_gap_eV": 4.243, "highest_filled_state_shares": {"O": 0.94, "Si": 0.0, "Hf": 0.02, "Ho": 0.02, "Ba": 0.01}, "lowest_empty_state_shares": {"O": 0.4, "Si": 0.0, "Hf": 0.59, "Ho": 0.01, "Ba": 0.0}, "threshold_shift_V": -0.422, "largest_force_left_eV_per_angstrom": 0.052, "dopants": {"Ba": {"effective_coordination_number": 4.62, "oxygen_bond_angstrom": 2.644, "share_of_its_oxygens_on_Si": 0.64, "share_of_its_oxygens_on_Hf": 0.45}, "Ho": {"effective_coordination_number": 5.39, "oxygen_bond_angstrom": 2.255, "share_of_its_oxygens_on_Si": 0.4, "share_of_its_oxygens_on_Hf": 0.64}}, "Si_O_Si_bridges": 42, "oxygens_on_one_Si": 12, "O_O_bonds": 0}, "structure_from_the_learned_potentials": {"cell_angstrom": [10.5, 10.5, 30.0], "elements": "O O O O O O Si Si Si O O O Si O Si Si Si Si O O O O O Si O O O Si O O Si O O O Si O O O Si O O Si O O O O O Si Si O Si O O O O O Si O O Si O Si O Si Si Si O O Si O O O O Hf Hf O Hf Hf O O Hf O O O Hf O O O O O O O Hf O Hf O O O O O Hf Hf O O O Hf Hf Hf O Hf O Hf O O O Hf O Hf O O O O O Hf O O O O O Hf O O Hf O Hf O O O Hf O O Hf Hf O Ho Ba Ho O O O O O Ho Ho O Ho O O O Ba O O Ho", "tags": "1100110000001101000110000111010110110110110000010000101110000101010101111222211212222121212221212122212221121111211212122121111222121111111122121111111111111111111", "positions_angstrom": [[1.029, 4.191, 11.555], [3.251, 5.155, 10.696], [2.245, 6.961, 6.27], [9.739, 0.756, 5.484], [2.34, 7.176, 13.3], [6.285, 10.329, 10.777], [4.377, 3.445, 7.052], [8.325, 4.834, 6.832], [2.793, 5.748, 7.199], [3.972, 4.904, 6.42], [1.731, 2.239, 9.122], [9.006, 8.667, 5.812], [3.846, 7.554, 12.649], [5.063, 6.656, 13.155], [6.05, 4.673, 9.06], [7.433, 0.466, 11.765], [5.438, 9.182, 6.888], [8.047, 7.608, 6.609], [8.058, 1.578, 7.255], [3.734, 0.489, 9.938], [3.788, 7.631, 11.01], [2.16, 9.079, 8.021], [0.265, 2.458, 7.06], [9.608, 6.411, 8.843], [4.755, 3.789, 8.612], [6.92, 4.051, 10.27], [1.188, 5.104, 14.909], [0.113, 10.327, 11.403], [3.973, 8.956, 6.213], [3.54, 0.652, 14.648], [6.451, 1.424, 7.132], [7.346, 2.05, 11.789], [2.641, 1.834, 16.884], [10.213, 9.863, 7.691], [10.151, 5.03, 11.661], [1.282, 0.943, 11.237], [1.187, 9.284, 5.613], [5.545, 6.091, 9.672], [3.893, 1.663, 15.847], [9.506, 5.06, 7.945], [9.629, 5.946, 10.395], [2.682, 4.109, 11.779], [5.422, 9.258, 8.531], [1.712, 4.614, 7.671], [3.032, 2.526, 6.938], [6.487, 8.022, 6.482], [5.645, 2.652, 6.42], [3.977, 6.38, 9.979], [9.346, 2.083, 6.394], [3.34, 6.514, 8.511], [2.411, 8.58, 6.485], [6.914, 4.845, 7.679], [7.141, 10.339, 13.213], [8.411, 7.38, 8.218], [0.452, 9.317, 10.178], [8.986, 0.1, 11.284], [2.524, 1.535, 10.356], [0.404, 7.352, 8.614], [8.251, 6.157, 5.895], [1.647, 2.975, 7.693], [6.047, 0.08, 6.329], [1.022, 6.406, 14.031], [5.942, 1.275, 8.665], [7.319, 3.652, 11.802], [10.173, 9.781, 6.07], [5.282, 0.069, 9.524], [8.738, 3.546, 5.911], [6.378, 4.122, 13.014], [0.667, 8.96, 8.635], [8.875, 4.133, 12.073], [0.334, 9.694, 12.859], [4.04, 9.02, 13.3], [4.365, 3.204, 15.478], [2.061, 4.432, 22.984], [9.058, 4.425, 22.99], [0.309, 0.29, 22.692], [0.314, 7.015, 24.085], [7.301, 8.241, 20.402], [5.544, 9.122, 20.848], [7.312, 5.541, 22.705], [8.826, 0.188, 18.849], [7.312, 0.292, 22.699], [5.563, 5.871, 24.516], [0.293, 3.012, 22.501], [3.81, 1.762, 24.085], [10.487, 6.705, 19.492], [2.059, 0.622, 24.502], [8.972, 6.309, 17.224], [5.558, 3.06, 24.469], [3.86, 6.019, 15.847], [2.069, 8.315, 24.448], [3.828, 8.264, 22.497], [0.305, 1.763, 24.084], [7.733, 0.848, 17.383], [3.819, 7.017, 24.084], [10.334, 9.411, 18.404], [9.065, 8.312, 24.462], [0.435, 4.29, 18.848], [2.065, 5.875, 24.508], [2.053, 3.062, 24.451], [5.564, 9.677, 22.98], [0.531, 8.414, 20.342], [9.061, 0.617, 24.51], [3.814, 0.292, 22.69], [5.569, 8.313, 24.46], [7.128, 3.012, 20.26], [5.843, 0.369, 18.395], [5.564, 4.426, 22.993], [5.556, 4.117, 20.883], [3.815, 3.188, 20.157], [2.27, 1.89, 19.956], [2.016, 5.81, 19.394], [5.556, 0.617, 24.508], [2.011, 8.389, 18.772], [3.311, 4.342, 18.643], [7.308, 1.763, 24.092], [4.055, 10.007, 18.809], [9.06, 9.676, 22.983], [5.111, 8.486, 16.539], [9.067, 5.87, 24.514], [3.818, 3.013, 22.504], [7.42, 8.433, 15.215], [3.816, 5.539, 22.7], [3.449, 7.607, 17.117], [5.29, 2.135, 19.218], [7.719, 3.792, 18.509], [10.291, 1.484, 19.178], [9.052, 3.06, 24.468], [7.306, 3.01, 22.507], [2.062, 9.681, 22.977], [9.07, 9.276, 20.743], [0.31, 5.538, 22.699], [3.629, 8.477, 20.287], [2.02, 9.751, 20.851], [0.506, 2.945, 20.319], [9.038, 3.955, 20.778], [2.159, 9.007, 16.328], [7.176, 9.167, 18.634], [4.992, 5.002, 14.284], [2.131, 7.106, 20.925], [0.308, 8.262, 22.499], [7.316, 7.017, 24.091], [9.033, 5.29, 18.94], [7.318, 8.261, 22.502], [0.226, 7.682, 17.054], [8.634, 8.106, 13.156], [6.906, 7.121, 16.723], [6.51, 5.346, 15.571], [7.392, 1.036, 20.025], [10.43, 6.144, 12.816], [3.191, 2.644, 11.303], [5.268, 0.949, 16.485], [1.967, 0.241, 18.428], [2.061, 9.483, 14.206], [0.359, 7.672, 14.826], [2.522, 4.329, 16.449], [1.787, 6.213, 17.396], [7.564, 6.462, 19.718], [4.05, 6.961, 19.001], [7.326, 3.015, 16.032], [3.28, 4.414, 13.217], [2.072, 4.308, 20.896], [5.662, 9.722, 14.769]]}, "structure_after_r2SCAN": {"cell_angstrom": [10.5, 10.5, 30.0], "elements": "O O O O O O Si Si Si O O O Si O Si Si Si Si O O O O O Si O O O Si O O Si O O O Si O O O Si O O Si O O O O O Si Si O Si O O O O O Si O O Si O Si O Si Si Si O O Si O O O O Hf Hf O Hf Hf O O Hf O O O Hf O O O O O O O Hf O Hf O O O O O Hf Hf O O O Hf Hf Hf O Hf O Hf O O O Hf O Hf O O O O O Hf O O O O O Hf O O Hf O Hf O O O Hf O O Hf Hf O Ho Ba Ho O O O O O Ho Ho O Ho O O O Ba O O Ho", "tags": "1100110000001101000110000111010110110110110000010000101110000101010101111222211212222121212221212122212221121111211212122121111222121111111122121111111111111111111", "positions_angstrom": [[0.996, 4.164, 11.524], [3.219, 5.16, 10.688], [2.245, 6.961, 6.27], [9.739, 0.756, 5.484], [2.332, 7.215, 13.244], [6.278, 10.327, 10.769], [4.377, 3.445, 7.052], [8.325, 4.834, 6.832], [2.793, 5.748, 7.199], [3.972, 4.904, 6.42], [1.731, 2.239, 9.122], [9.006, 8.667, 5.812], [3.837, 7.563, 12.592], [5.044, 6.621, 13.029], [6.05, 4.673, 9.06], [7.436, 0.476, 11.732], [5.438, 9.182, 6.888], [8.047, 7.608, 6.609], [8.058, 1.578, 7.255], [3.734, 0.493, 9.933], [3.758, 7.66, 10.958], [2.16, 9.079, 8.021], [0.265, 2.458, 7.06], [9.608, 6.411, 8.843], [4.755, 3.789, 8.612], [6.954, 4.054, 10.237], [1.123, 5.154, 14.843], [0.097, 10.344, 11.376], [3.973, 8.956, 6.213], [3.513, 0.705, 14.487], [6.451, 1.424, 7.132], [7.382, 2.056, 11.725], [2.619, 1.856, 16.737], [10.213, 9.863, 7.691], [10.141, 5.031, 11.635], [1.284, 0.942, 11.222], [1.187, 9.284, 5.613], [5.537, 6.076, 9.695], [3.873, 1.688, 15.704], [9.506, 5.06, 7.945], [9.596, 5.941, 10.381], [2.646, 4.11, 11.765], [5.422, 9.258, 8.531], [1.712, 4.614, 7.671], [3.032, 2.526, 6.938], [6.487, 8.022, 6.482], [5.645, 2.652, 6.42], [3.966, 6.378, 9.977], [9.346, 2.083, 6.394], [3.34, 6.514, 8.511], [2.411, 8.58, 6.485], [6.914, 4.845, 7.679], [7.161, 10.398, 13.197], [8.411, 7.38, 8.218], [0.451, 9.319, 10.172], [8.971, 0.093, 11.219], [2.528, 1.538, 10.353], [0.404, 7.352, 8.614], [8.251, 6.157, 5.895], [1.647, 2.975, 7.693], [6.047, 0.08, 6.329], [1.0, 6.458, 13.96], [5.942, 1.275, 8.665], [7.325, 3.648, 11.765], [10.173, 9.781, 6.07], [5.276, 0.069, 9.519], [8.738, 3.546, 5.911], [6.358, 4.081, 12.963], [0.667, 8.96, 8.635], [8.859, 4.158, 12.081], [0.29, 9.734, 12.838], [4.072, 9.01, 13.263], [4.367, 3.227, 15.373], [2.053, 4.471, 22.766], [9.05, 4.465, 22.773], [0.301, 0.33, 22.475], [0.306, 7.055, 23.868], [7.304, 8.274, 20.198], [5.548, 9.185, 20.626], [7.304, 5.58, 22.488], [8.826, 0.216, 18.628], [7.304, 0.331, 22.482], [5.556, 5.911, 24.299], [0.286, 3.051, 22.284], [3.802, 1.802, 23.868], [10.503, 6.735, 19.262], [2.051, 0.662, 24.285], [8.969, 6.362, 17.033], [5.55, 3.099, 24.252], [3.855, 6.04, 15.706], [2.061, 8.355, 24.231], [3.82, 8.304, 22.279], [0.297, 1.803, 23.867], [7.734, 0.861, 17.158], [3.811, 7.057, 23.867], [10.343, 9.442, 18.207], [9.057, 8.352, 24.245], [0.432, 4.297, 18.618], [2.057, 5.915, 24.291], [2.045, 3.101, 24.234], [5.556, 9.716, 22.763], [0.522, 8.443, 20.137], [9.053, 0.657, 24.292], [3.806, 0.331, 22.473], [5.561, 8.353, 24.242], [7.122, 3.054, 20.048], [5.835, 0.375, 18.228], [5.556, 4.466, 22.775], [5.552, 4.171, 20.665], [3.819, 3.216, 19.954], [2.268, 1.931, 19.765], [2.019, 5.842, 19.207], [5.548, 0.656, 24.29], [2.017, 8.423, 18.573], [3.317, 4.372, 18.445], [7.3, 1.803, 23.875], [4.023, 10.063, 18.633], [9.052, 9.716, 22.766], [5.133, 8.527, 16.448], [9.059, 5.909, 24.296], [3.81, 3.052, 22.286], [7.357, 8.402, 15.059], [3.808, 5.579, 22.483], [3.445, 7.65, 16.954], [5.286, 2.143, 19.052], [7.722, 3.821, 18.295], [10.314, 1.488, 18.984], [9.044, 3.1, 24.25], [7.298, 3.05, 22.29], [2.054, 9.72, 22.759], [9.061, 9.313, 20.532], [0.303, 5.577, 22.482], [3.625, 8.526, 20.089], [1.997, 9.793, 20.635], [0.503, 2.972, 20.104], [9.037, 3.999, 20.565], [2.173, 9.036, 16.15], [7.185, 9.192, 18.433], [4.98, 5.012, 14.209], [2.118, 7.15, 20.728], [0.3, 8.302, 22.282], [7.309, 7.056, 23.874], [9.04, 5.316, 18.723], [7.31, 8.301, 22.284], [0.238, 7.704, 16.905], [8.622, 8.116, 13.05], [6.899, 7.126, 16.592], [6.499, 5.356, 15.475], [7.41, 1.081, 19.803], [10.438, 6.184, 12.732], [3.184, 2.651, 11.302], [5.246, 0.956, 16.324], [1.939, 0.285, 18.273], [2.08, 9.544, 14.083], [0.32, 7.727, 14.716], [2.518, 4.355, 16.299], [1.8, 6.251, 17.221], [7.6, 6.504, 19.518], [4.058, 7.003, 18.83], [7.37, 3.012, 15.799], [3.205, 4.434, 13.212], [2.056, 4.344, 20.686], [5.658, 9.746, 14.686]]}, "notes_on_the_results": {"known_limit": "Where our DFT code holds a lanthanide's 4f shell in the core, it uses pslibrary's PAW files with an added f projector. That projector was set by agreement with VASP, so a repeat in VASP isn't wholly independent. "}, "run_times": ["melt and quench of 2 cells with the learned potential PET-MAD, 64 runs (163 atoms): 2,783 to 5,676 s each on 4 vCPUs (AMD EPYC, Intel Xeon).", "r²SCAN relaxation in our DFT code, 128 runs (163 atoms): 131 to 1,271 s each on 16 vCPUs (AMD EPYC, Intel Xeon).", "HSE06 single point in our DFT code, 4 runs (163 atoms): 660 to 1,453 s each on 16 vCPUs (Intel Xeon)."]}